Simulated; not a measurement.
{"material": "amorphous Al₀.₉Y₀.₁O₀.₉₁N₀.₃₉ on 4H-SiC", "family": "amorphous insulators on GaN and silicon carbide", "design": {"channel": "4H-SiC", "host": "Al", "guest": "Y", "share": 0.1, "nitrogen": 0.3}, "what": "one cell of amorphous Al₀.₉Y₀.₁O₀.₉₁N₀.₃₉", "formula": "Al50Y6N22O51", "method": "Quenched from the melt with the learned potential PET-MAD, which also gave the vibrations, and relaxed with its cell in r²SCAN (our DFT code). The gap with vibrations is from one snapshot, so its difference from the gap at rest is noisy. A gap is at Γ. It passes over one filled level for every 20 anions, and up to as many empty ones that are spread over fewer than ten atoms. Our DFT code is version 0.2.0, and VASP is version 6.6.1, in our patched build r10. PET-MAD gives forces in two ways, as the gradient of its energy and by a quicker direct prediction, which needn't agree with it. This cell was quenched with the gradient, and the glasses in the method's own check against measurements with the direct forces. The optical permittivity is from r²SCAN in VASP.", "check_against_measurements": {"summary": "Barriers for holes were compared with 18 photoemission values from three groups, mostly of simple oxides on GaN. A change of insulator within one group's values was 0.63 eV off, against 1.03 eV for predicting no change, but among the metal oxides alone it was hardly better than predicting no change. Barriers for electrons failed the same check (1.6 eV off, no better than no change), and oxynitrides, the interface's own dipole and the other properties are unchecked.", "properties": {"barrier for holes": {"bar": "missed, with an error in a change of 0.63 eV, where 0.5 was allowed and predicting no change gives 1.03", "least_change_taken_as_resolved": "0.65 eV"}}, "failed": {"barrier for electrons": "an error in a change of 1.63 eV, against a bar of 0.50 and 1.60 for predicting no change"}}, "known_limit": "Against 12 measured cases on GaN and SiC, ten of this method's conduction edges were within about 0.8 eV, as often high as low. MgO's was about 3 eV too low, and that of an oxide of Al and Ti 1.5 eV too high. So a change in the barrier for electrons between insulators was no better than predicting none.", "caveats": ["By our own rule, a cell is partly crystallised if its cations' strongest Bragg peak is over half a perfect crystal's. Glassy ones have 0.15 to 0.4 of it, and some lie between.", "The hybrid's gaps of these glasses can miss those of real films by about 2 eV either way. Silica's is 9.9 eV against a measured 8.9 (Afanas'ev and Stesmans, 2000), and MgO's barriers on GaN are 2.3 eV for holes and 0.1 for electrons, against a measured 1.2 and 2.8 (Supardan and colleagues, 2019)."], "quench_ps": 13.8, "partly_crystallised": false, "density_g_cm3": 3.372, "optical_permittivity_zz": 3.442, "gap_ev": {"r2scan": 3.494, "hse06": 4.349, "dielectric_dependent_pbe0": 5.431, "dielectric_dependent_pbe0_with_vibrations": 5.333}, "cations": {"Al": {"anions_around": 4.26, "median_bond_angstrom": 1.834}, "Y": {"anions_around": 6.5, "median_bond_angstrom": 2.362}}, "largest_force_left_ev_angstrom": 0.017, "structure_from_learned_potential": {"lattice_angstrom": [[11.389, 0.0, 0.0], [0.0, 11.389, 0.0], [0.0, 0.0, 11.389]], "sites_fractional": [["N", 0.4529, 0.7259, 0.1761], ["Al", 0.018, 0.2909, 0.4793], ["Al", 0.8119, 0.0286, 0.7763], ["O", 0.663, 0.7074, 0.0628], ["O", 0.8412, 0.4119, 0.2726], ["Al", 0.4901, 0.5699, 0.6479], ["Al", 0.0852, 0.2422, 0.1973], ["Al", 0.9865, 0.7607, 0.1295], ["N", 0.3232, 0.9553, 0.4511], ["O", 0.4643, 0.3393, 0.9153], ["O", 0.6258, 0.5328, 0.2608], ["Al", 0.6961, 0.7815, 0.7611], ["O", 0.1435, 0.5733, 0.6496], ["O", 0.0523, 0.3339, 0.3332], ["O", 0.3924, 0.121, 0.0375], ["N", 0.5263, 0.348, 0.4273], ["N", 0.9095, 0.2201, 0.1542], ["Al", 0.4994, 0.1771, 0.674], ["Al", 0.3874, 0.3506, 0.5059], ["N", 0.8011, 0.9336, 0.3735], ["Al", 0.3918, 0.4898, 0.9199], ["N", 0.7024, 0.3026, 0.0157], ["N", 0.6958, 0.9285, 0.8245], ["O", 0.2618, 0.2283, 0.8446], ["O", 0.2367, 0.823, 0.6306], ["Al", 0.1003, 0.5271, 0.0156], ["Y", 0.6918, 0.5579, 0.9113], ["O", 0.8014, 0.4029, 0.7916], ["O", 0.3986, 0.5703, 0.7877], ["Al", 0.4812, 0.0157, 0.4314], ["O", 0.4201, 0.8782, 0.7886], ["O", 0.0458, 0.7811, 0.7707], ["O", 0.2398, 0.3961, 0.4604], ["Al", 0.2106, 0.9637, 0.5651], ["O", 0.0673, 0.0036, 0.5274], ["N", 0.5435, 0.9675, 0.2633], ["Al", 0.1063, 0.7151, 0.3622], ["N", 0.4591, 0.0909, 0.8064], ["O", 0.9613, 0.4361, 0.51], ["Al", 0.2437, 0.531, 0.5436], ["Al", 0.8551, 0.5497, 0.5408], ["O", 0.304, 0.9777, 0.1686], ["Al", 0.3397, 0.6717, 0.3126], ["Al", 0.1095, 0.7278, 0.634], ["O", 0.4524, 0.755, 0.4025], ["O", 0.7439, 0.0268, 0.1195], ["N", 0.8157, 0.1422, 0.8943], ["Al", 0.5588, 0.3613, 0.0429], ["Al", 0.973, 0.1636, 0.8757], ["Al", 0.5232, 0.2471, 0.3029], ["O", 0.6688, 0.7449, 0.3472], ["Al", 0.6973, 0.0244, 0.2709], ["Y", 0.0055, 0.4273, 0.7303], ["Al", 0.5404, 0.9584, 0.8547], ["O", 0.0298, 0.4158, 0.0973], ["Al", 0.3502, 0.7884, 0.5222], ["O", 0.616, 0.5308, 0.7298], ["O", 0.3839, 0.4816, 0.5875], ["Al", 0.4613, 0.0011, 0.1259], ["O", 0.5795, 0.5916, 0.5106], ["O", 0.1363, 0.1034, 0.2846], ["N", 0.6362, 0.2627, 0.7098], ["N", 0.9877, 0.0271, 0.7895], ["Al", 0.8779, 0.3874, 0.111], ["O", 0.5207, 0.9106, 0.0095], ["Al", 0.9455, 0.6696, 0.8095], ["O", 0.7377, 0.4347, 0.5313], ["Al", 0.96, 0.4862, 0.3493], ["Al", 0.6172, 0.4782, 0.4153], ["N", 0.2131, 0.9498, 0.9313], ["Al", 0.5411, 0.8083, 0.2822], ["Al", 0.4227, 0.7249, 0.8009], ["O", 0.003, 0.8146, 0.2805], ["O", 0.5756, 0.7231, 0.8513], ["Y", 0.7728, 0.8671, 0.0096], ["O", 0.804, 0.7123, 0.8532], ["N", 0.68, 0.1848, 0.3097], ["O", 0.8583, 0.6203, 0.4047], ["O", 0.2262, 0.3192, 0.2164], ["N", 0.0347, 0.3035, 0.8698], ["O", 0.8956, 0.2023, 0.4267], ["N", 0.5163, 0.5215, 0.0289], ["O", 0.8035, 0.5176, 0.066], ["O", 0.5417, 0.1149, 0.539], ["O", 0.2721, 0.6603, 0.4632], ["Al", 0.513, 0.7385, 0.021], ["Al", 0.4051, 0.2008, 0.9034], ["N", 0.9661, 0.8627, 0.0088], ["Al", 0.1914, 0.438, 0.3159], ["Al", 0.7289, 0.2718, 0.8533], ["Al", 0.7329, 0.6093, 0.1678], ["O", 0.4079, 0.1406, 0.3353], ["O", 0.9011, 0.5966, 0.6769], ["O", 0.0202, 0.5575, 0.8831], ["Al", 0.8287, 0.2529, 0.2915], ["Al", 0.1672, 0.3029, 0.9504], ["O", 0.7181, 0.782, 0.6053], ["O", 0.1038, 0.6686, 0.081], ["O", 0.5835, 0.9079, 0.4976], ["O", 0.4554, 0.7253, 0.6312], ["O", 0.8424, 0.7182, 0.1862], ["Y", 0.7092, 0.2059, 0.5195], ["O", 0.2387, 0.0511, 0.6885], ["Y", 0.2564, 0.7898, 0.0836], ["Y", 0.9888, 0.9943, 0.3572], ["Al", 0.9863, 0.0828, 0.634], ["Al", 0.4879, 0.5643, 0.1837], ["O", 0.3607, 0.2471, 0.6228], ["N", 0.0723, 0.233, 0.6198], ["Al", 0.5921, 0.7463, 0.4993], ["N", 0.2519, 0.4415, 0.9963], ["Al", 0.6902, 0.4102, 0.6803], ["O", 0.1466, 0.1822, 0.0548], ["Al", 0.2207, 0.2064, 0.6892], ["Al", 0.2414, 0.0615, 0.0442], ["Al", 0.8286, 0.7678, 0.3374], ["Al", 0.2807, 0.0476, 0.3153], ["N", 0.0927, 0.5626, 0.3236], ["N", 0.3472, 0.5195, 0.2537], ["O", 0.3712, 0.7178, 0.9517], ["O", 0.227, 0.7695, 0.275], ["O", 0.0501, 0.7622, 0.4985], ["Al", 0.3309, 0.4002, 0.144], ["N", 0.8171, 0.0494, 0.614], ["Al", 0.7886, 0.1639, 0.0563], ["O", 0.4729, 0.3181, 0.1656], ["Al", 0.74, 0.9298, 0.5298], ["Al", 0.0561, 0.9064, 0.8797], ["Al", 0.3146, 0.9869, 0.8072]]}, "structure_after_r2scan": {"lattice_angstrom": [[11.339, 0.01, -0.144], [0.01, 11.56, 0.333], [-0.144, 0.333, 11.307]], "sites_fractional": [["N", 0.4537, 0.7244, 0.1727], ["Al", 0.0148, 0.2919, 0.487], ["Al", 0.8139, 0.0309, 0.7799], ["O", 0.6614, 0.7044, 0.0586], ["O", 0.8446, 0.4171, 0.2782], ["Al", 0.4767, 0.5728, 0.6445], ["Al", 0.086, 0.2334, 0.2072], ["Al", 0.9902, 0.7497, 0.1258], ["N", 0.3248, 0.9526, 0.4516], ["O", 0.4556, 0.3448, 0.91], ["O", 0.6238, 0.5346, 0.2615], ["Al", 0.6974, 0.7867, 0.7648], ["O", 0.1364, 0.579, 0.6379], ["O", 0.0524, 0.3312, 0.3388], ["O", 0.394, 0.1224, 0.0358], ["N", 0.5221, 0.3483, 0.4293], ["N", 0.9084, 0.2313, 0.1589], ["Al", 0.4984, 0.1752, 0.6722], ["Al", 0.3849, 0.3595, 0.5104], ["N", 0.8128, 0.9262, 0.3734], ["Al", 0.3875, 0.4918, 0.9141], ["N", 0.6847, 0.2879, 0.0084], ["N", 0.6997, 0.9283, 0.8288], ["O", 0.2585, 0.2266, 0.8461], ["O", 0.2446, 0.8198, 0.6344], ["Al", 0.1056, 0.5287, 0.0126], ["Y", 0.6863, 0.5551, 0.9047], ["O", 0.7954, 0.4007, 0.7895], ["O", 0.3877, 0.581, 0.782], ["Al", 0.4847, 0.0145, 0.4318], ["O", 0.4262, 0.8856, 0.7823], ["O", 0.0436, 0.7844, 0.7635], ["O", 0.2358, 0.3855, 0.4629], ["Al", 0.2198, 0.9648, 0.5715], ["O", 0.0739, 0.0053, 0.5392], ["N", 0.5487, 0.9661, 0.2591], ["Al", 0.1179, 0.7122, 0.3638], ["N", 0.4617, 0.0939, 0.8116], ["O", 0.9561, 0.4328, 0.5182], ["Al", 0.2198, 0.5333, 0.5186], ["Al", 0.8497, 0.5465, 0.5422], ["O", 0.3057, 0.9782, 0.1697], ["Al", 0.3444, 0.6735, 0.3061], ["Al", 0.1138, 0.7331, 0.6317], ["O", 0.4528, 0.7602, 0.3969], ["O", 0.7537, 0.0278, 0.123], ["N", 0.8184, 0.1426, 0.8952], ["Al", 0.5514, 0.3589, 0.0405], ["Al", 0.9746, 0.1672, 0.8721], ["Al", 0.5215, 0.2474, 0.3079], ["O", 0.6717, 0.7452, 0.3495], ["Al", 0.7022, 0.0244, 0.2724], ["Y", 0.0035, 0.4309, 0.7336], ["Al", 0.5453, 0.9613, 0.8543], ["O", 0.0359, 0.4363, 0.1151], ["Al", 0.3503, 0.7924, 0.5146], ["O", 0.5982, 0.517, 0.7313], ["O", 0.3698, 0.4918, 0.5773], ["Al", 0.4631, 0.0016, 0.1227], ["O", 0.5723, 0.5931, 0.509], ["O", 0.1343, 0.0949, 0.2912], ["N", 0.6349, 0.2584, 0.7064], ["N", 0.9884, 0.0323, 0.7932], ["Al", 0.8905, 0.3953, 0.1221], ["O", 0.52, 0.9107, 0.0088], ["Al", 0.9437, 0.6708, 0.8029], ["O", 0.7314, 0.4405, 0.5312], ["Al", 0.9613, 0.4888, 0.3594], ["Al", 0.6088, 0.4814, 0.4181], ["N", 0.2151, 0.9539, 0.9314], ["Al", 0.5441, 0.8076, 0.277], ["Al", 0.4211, 0.7324, 0.7911], ["O", 0.0032, 0.7963, 0.2752], ["O", 0.5749, 0.7226, 0.8449], ["Y", 0.7762, 0.8681, 0.0181], ["O", 0.8052, 0.7077, 0.8533], ["N", 0.6788, 0.1821, 0.3133], ["O", 0.8662, 0.6195, 0.4051], ["O", 0.2251, 0.3161, 0.2209], ["N", 0.0297, 0.308, 0.8811], ["O", 0.8881, 0.2141, 0.4401], ["N", 0.5124, 0.5191, 0.026], ["O", 0.7963, 0.5083, 0.0642], ["O", 0.5369, 0.109, 0.5431], ["O", 0.2699, 0.6716, 0.457], ["Al", 0.5127, 0.7418, 0.0158], ["Al", 0.408, 0.2046, 0.8998], ["N", 0.9691, 0.8583, 0.0057], ["Al", 0.1876, 0.429, 0.3158], ["Al", 0.7233, 0.2677, 0.8526], ["Al", 0.7327, 0.6011, 0.163], ["O", 0.4114, 0.1357, 0.3327], ["O", 0.8962, 0.5982, 0.6743], ["O", 0.0232, 0.5594, 0.8788], ["Al", 0.8272, 0.2561, 0.2975], ["Al", 0.17, 0.3013, 0.9515], ["O", 0.7206, 0.7809, 0.6099], ["O", 0.1087, 0.6648, 0.0776], ["O", 0.591, 0.9091, 0.493], ["O", 0.461, 0.7312, 0.6247], ["O", 0.8422, 0.7092, 0.1813], ["Y", 0.7077, 0.2017, 0.5247], ["O", 0.2483, 0.0541, 0.6872], ["Y", 0.2569, 0.7917, 0.0735], ["Y", 0.0071, 0.9581, 0.3708], ["Al", 0.9871, 0.0822, 0.6339], ["Al", 0.4851, 0.5633, 0.1786], ["O", 0.3623, 0.2521, 0.6283], ["N", 0.0696, 0.2305, 0.6287], ["Al", 0.5921, 0.7476, 0.5013], ["N", 0.25, 0.4401, 0.9941], ["Al", 0.6804, 0.408, 0.6782], ["O", 0.15, 0.1814, 0.0624], ["Al", 0.2219, 0.2061, 0.6892], ["Al", 0.2424, 0.0632, 0.0425], ["Al", 0.8302, 0.7625, 0.3323], ["Al", 0.2838, 0.046, 0.3125], ["N", 0.1048, 0.5558, 0.3602], ["N", 0.3426, 0.5206, 0.2501], ["O", 0.371, 0.7238, 0.9438], ["O", 0.2264, 0.7673, 0.2624], ["O", 0.062, 0.7836, 0.4882], ["Al", 0.328, 0.4004, 0.1462], ["N", 0.8185, 0.0436, 0.6143], ["Al", 0.7904, 0.1682, 0.0578], ["O", 0.4688, 0.3201, 0.168], ["Al", 0.7476, 0.9252, 0.5287], ["Al", 0.0568, 0.9072, 0.8772], ["Al", 0.3218, 0.9906, 0.812]]}, "run_times": ["r²SCAN and HSE06 on the channel's crystal in our DFT code (8 atoms): 8 s on 16 vCPUs (Intel Xeon).", "melt and quench of the insulator on the channel with PET-MAD, 10 runs (296 atoms): 1,371 to 2,612 s each on 16 vCPUs (AMD EPYC).", "r²SCAN relaxation of the stack in our DFT code, 10 runs (392 atoms): 145 to 282 s each on 16 vCPUs (AMD EPYC).", "melt, quench and vibrations of the glass with PET-MAD, on its energy's gradient, 6 runs (129 atoms): 4,105 to 6,930 s each on 4 vCPUs (AMD EPYC).", "r²SCAN relaxation of the glass in our DFT code, 6 runs (129 atoms): 96 to 263 s each on 16 vCPUs (AMD EPYC, Intel Xeon).", "levels of the glass in our DFT code, once with HSE06 and twice with dielectric-dependent PBE0, 6 runs (129 atoms): 146 to 419 s each on 16 vCPUs (AMD EPYC, Intel Xeon)."]}